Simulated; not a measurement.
{"formula": "Ca2GaSbO6", "space_group": "P2_1/c", "property": "orbital make-up of the electronic states", "method": {"name": "r²SCAN, with Löwdin's projections of the states", "program": "our DFT code", "known_error": "In our tests on 61 crystals, our DFT code and VASP agreed within 0.05 eV on a centre and 1 point on a share nine times in ten, but another choice of orbitals often changes a share by 10 to 60% of itself, and typically moves a centre by 0.1 eV, or by 0.3 for an early metal's d and 0.7 for a metal's p."}, "notes": ["Our DFT code projects the states on free atoms' orbitals, made orthogonal by Löwdin's method, and our own script averages over energy, so counts and shares are approximate.", "A shell's centre is the mean energy of the middle 80% of its filled states, over all its element's atoms, and its marks are the means around their 10% and 90% points. Its count includes its share of the bonds, so a formally empty shell has one too.", "What a shell has below the lowest energy that is counted, as in the 2s bands of N, O and F, is left out, so its count can be short.", "Energies are from the valence-band top, and states are counted down to −12 eV, or −17 for Ga 4s and Sb 5s. A shell may have gaps between its marks, so its centre is a mean and needn't be a level. Weight in a distant band can pull a mark far out, and the centre too.", "The shares of the highest filled and the lowest empty state are means over any states that are degenerate with them. Those within 0.3 eV can differ, since a flatter band nearby can outweigh that state.", "The rest of the states lies in shells that aren't named, such as most elements' outer s, or in no orbital, as between the atoms. Most metals' empty p shells aren't projected on, so their neighbours' counts and shares take in part of that weight.", "The empty d shell of Ca is projected on for the shares, and not for the counts.", "The d shell of Ca is wide enough to take in part of the neighbours' states, so its weight in the filled states can be too high.", "These states are calculated without spin–orbit coupling, which would split Sb 5p.", "The remaining notes are on the crystal's structure and ground state.", "The gap in r²SCAN is typically 20 to 30% too narrow, by our tests."], "structure": {"cell": {"a": 5.403, "b": 5.51, "c": 9.382, "beta": 124.98}, "sites": [["Ca", "4e", 0.2378, 0.0476, 0.7492], ["Ga", "2a", 0, 0, 0], ["Sb", "2d", 0.5, 0, 0.5], ["O", "4e", 0.1601, 0.2058, 0.4551], ["O", "4e", 0.2505, 0.7072, 0.454], ["O", "4e", 0.3372, 0.0256, 0.25]], "relaxed_in": "r²SCAN", "starting_structure": "a calculated one from the Alexandria database"}, "values": {"filled_shells": {"Ga 4s": {"electrons_per_atom": 0.5, "centre_eV": -6.14, "lower_mark_eV": -11.4, "upper_mark_eV": -2.7}, "Ga 4p": {"electrons_per_atom": 0.8, "centre_eV": -3.63, "lower_mark_eV": -6.0, "upper_mark_eV": -1.8}, "Sb 5s": {"electrons_per_atom": 0.7, "centre_eV": -7.67, "lower_mark_eV": -8.9, "upper_mark_eV": -5.4}, "Sb 5p": {"electrons_per_atom": 1.1, "centre_eV": -4.27, "lower_mark_eV": -5.9, "upper_mark_eV": -2.3}, "O 2p": {"electrons_per_atom": 5.1, "centre_eV": -1.75, "lower_mark_eV": -4.9, "upper_mark_eV": -0.4}}, "shares_within_0.3_eV_of_the_valence_band_top_percent": {"O 2p": 95, "Ca 3d": 3, "the rest": 2}, "shares_within_0.3_eV_of_the_conduction_band_bottom_percent": {"O 2p": 27, "Sb 5s": 24, "Ga 4s": 18, "Ga 4p": 1, "Ca 3d": 1, "the rest": 30}, "shares_of_the_highest_filled_state_percent": {"O 2p": 96, "Ca 3d": 2, "the rest": 2}, "shares_of_the_lowest_empty_state_percent": {"O 2p": 26, "Sb 5s": 23, "Ga 4s": 18, "the rest": 33}}, "ground_state": {"method": "r²SCAN", "program": "our DFT code", "energy_above_hull_meV_per_atom": 0, "magnetic_order": "none"}, "run_times": {"this_property": ["Our DFT code, r²SCAN single point with density of states, 2 runs (20 atoms, 100 k-points, 800-point k-mesh for the density of states): 33 to 40 s each on 16 vCPUs (AMD EPYC).", "Of these, the runs added for the analysis of the shells (methods run: r²SCAN) used 8.8 vCPU-minutes.", "Of these, the runs added for the analysis of the band edges (methods run: r²SCAN) used 11 vCPU-minutes.", "A calculation may also rest on runs that weren't added for it."]}}